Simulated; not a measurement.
{"formula": "LaCoAl", "space_group": "C2/m", "property": "Bader charges", "method": {"name": "r²SCAN, with Bader's analysis of the density", "program": "our DFT code", "known_error": "In our tests on over 100 crystals, our DFT code's and VASP's mean charges of an element differed by 0.01 e in the median, and by about 0.3 e at most, in perchlorates, where our DFT code's match a calculation with all the electrons."}, "notes": ["A Bader charge is not an oxidation state: in a salt it's usually smaller, and in an alloy it also counts how the atoms share the space.", "Our own script averages the atoms' charges, and gives any maximum of the density on a bond between two like atoms of a non-metal or metalloid to those atoms.", "Electrons between the atoms, as in an electride, count as an atom's unless the density has a maximum there.", "The remaining notes are on the crystal's structure and ground state.", "r²SCAN puts the magnetic metals Cr, Fe and Co too low in energy beside many of their compounds, so one that has been made can seem unstable, most of all where that element is among its competing phases."], "values": {"mean_charges_e": {"La": 1.12, "Co": -1.63, "Al": 0.52}, "mean_basin_volumes_Å3": {"La": 22.8, "Co": 20.8, "Al": 16.9}}, "structure": {"cell": {"a": 11.428, "b": 4.489, "c": 4.924, "beta": 106.82}, "sites": [["La", "4i", 0.1284, 0, 0.3329], ["Co", "4i", 0.1903, 0, 0.8724], ["Al", "4i", 0.4045, 0, 0.1648]], "relaxed_in": "r²SCAN", "starting_structure": "a calculated one from the Alexandria database"}, "ground_state": {"method": "r²SCAN", "program": "our DFT code", "energy_above_hull_meV_per_atom": 52, "magnetic_order": "none"}, "run_times": {"this_property": ["Our DFT code, r²SCAN single point with Bader charges (6 atoms, 800 k-points): 40 s on 4 vCPUs (AMD EPYC)."]}}